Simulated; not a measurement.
{"formula": "LiYSe2", "space_group": "R-3m", "property": "band gap", "method": {"name": "HSE06, without phonons or spin–orbit coupling, but for the values that name the coupling", "program": "dft", "known_error": "In our tests on 150 semiconductors to which it gave 1 to 4 eV, HSE06 missed the measured gap by 0.3 eV on average, and was up to about 1 eV too narrow in ionic ones."}, "notes": ["The change that spin–orbit coupling makes to the gap is from HSE06 made self-consistent with it.", "In our tests on 16 gaps under 4 eV, HSE06 with the coupling was 0.2 eV narrower than measured on average, and it can be 1 eV narrower in an ionic crystal.", "Coordinates of k are in the reciprocal axes of the conventional cell."], "caution": "The crystal's structure or ground state is in some doubt; see the notes after the results.", "values": {"band_gap_eV": 2.4, "gap_type": "indirect", "valence_top_at": "Γ", "conduction_bottom_at": "zone-boundary point k = (0, 0.5, 1)", "least_direct_gap_eV": 3.66, "least_direct_gap_at": "zone-boundary point k = (0, 0.5, 1)", "band_gap_with_spin_orbit_eV": 2.28, "least_direct_gap_with_spin_orbit_eV": 3.57}, "structure": {"cell": {"a": 4.063, "c": 19.479}, "sites": [["Li", "3a", 0, 0, 0], ["Y", "3b", 0, 0, 0.5], ["Se", "6c", 0, 0, 0.2506]], "relaxed_in": "r²SCAN", "starting_structure": "a calculated one from the Materials Project"}, "ground_state": {"method": "r²SCAN", "program": "dft", "energy_above_hull_meV_per_atom": 0, "band_gap_eV": 1.99, "magnetic_order": "none"}, "notes_on_the_results": {"notes": ["The remaining notes are on the crystal's structure and ground state.", "Learned potentials relaxed some other structures of this formula and put them higher, and DFT didn't calculate them, so one may still be lower."]}, "run_times": {"this_property": ["HSE06 single point with band energies, 2 runs (4 atoms, 108 k-points): 7 s (bands at 1 k-point) and 9 s (bands at 3 k-points) on 16 vCPUs (AMD EPYC).", "r²SCAN+SOC single point with band energies (4 atoms, 64 k-points, with a search for the band edges over many further k-points): 7 s on 16 vCPUs (AMD EPYC).", "HSE06+SOC single point (4 atoms, 108 k-points): 28 s on 16 vCPUs (AMD EPYC).", "HSE06+SOC single point with band energies (4 atoms, 108 k-points, bands at 1 k-point): 47 s on 16 vCPUs (AMD EPYC).", "Together these used 26 vCPU-minutes."]}}